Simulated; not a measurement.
{"formula": "C3H4N3ORbS3", "space_group": "P-1", "property": "Bader charges", "method": {"name": "r²SCAN+rVV10, with Bader's analysis of the density", "program": "our DFT code", "known_error": "In our tests on over 100 crystals, our DFT code's and VASP's mean charges of an element differed by 0.01 e in the median, and by about 0.3 e at most, in perchlorates, where our DFT code's match a calculation with all the electrons."}, "notes": ["Sites are numbered by element in the order of the structure's list, and are given only where an element's atoms differ by 0.05 e or more.", "A Bader charge is not an oxidation state: in a salt it's usually smaller, and in an alloy it also counts how the atoms share the space.", "Our own script averages the atoms' charges, and gives any maximum of the density on a bond between two like atoms of a non-metal or metalloid to those atoms.", "The remaining notes are on the crystal's structure and ground state.", "The gap in r²SCAN+rVV10 is typically 20 to 30% too narrow, by our tests."], "structure": {"cell": {"a": 7.169, "b": 10.489, "c": 11.592, "alpha": 76.45, "beta": 81.18, "gamma": 89.8}, "sites": [["Rb", "2i", 0.2042, 0.3758, 0.4188], ["Rb", "2i", 0.2426, 0.5739, 0.0521], ["C", "2i", 0.0825, 0.2368, 0.0999], ["C", "2i", 0.1889, 0.0326, 0.0598], ["C", "2i", 0.2258, 0.0204, 0.5231], ["C", "2i", 0.2698, 0.2394, 0.9187], ["C", "2i", 0.3253, 0.8141, 0.4823], ["C", "2i", 0.4055, 0.0209, 0.34], ["O", "2i", 0.0252, 0.604, 0.303], ["O", "2i", 0.4788, 0.4, 0.1836], ["N", "2i", 0.0874, 0.1027, 0.1301], ["N", "2i", 0.1719, 0.305, 0.9931], ["N", "2i", 0.2394, 0.886, 0.5562], ["N", "2i", 0.2787, 0.1053, 0.9533], ["N", "2i", 0.3127, 0.0873, 0.4153], ["N", "2i", 0.4057, 0.8854, 0.3732], ["H", "2i", 0.017, 0.051, 0.2127], ["H", "2i", 0.0628, 0.6951, 0.2923], ["H", "2i", 0.0994, 0.3911, 0.7215], ["H", "2i", 0.1756, 0.8357, 0.6405], ["H", "2i", 0.3538, 0.0553, 0.8955], ["H", "2i", 0.426, 0.5584, 0.7851], ["H", "2i", 0.4767, 0.8349, 0.3146], ["H", "2i", 0.5002, 0.3053, 0.2035], ["S", "2i", 0.0408, 0.6866, 0.8011], ["S", "2i", 0.1032, 0.0946, 0.6236], ["S", "2i", 0.2041, 0.8705, 0.102], ["S", "2i", 0.3309, 0.6501, 0.5237], ["S", "2i", 0.3858, 0.3167, 0.7818], ["S", "2i", 0.4714, 0.9046, 0.7948]], "relaxed_in": "r²SCAN+rVV10", "starting_structure": "a measured one from the Crystallography Open Database"}, "values": {"mean_charges_e": {"Rb": 0.87, "C": 0.75, "O": -1.24, "N": -1.31, "H": 0.54, "S": -0.05}, "charges_of_unlike_sites_e": {"N1": -1.33, "N2": -1.27, "N3": -1.33, "N4": -1.32, "N5": -1.27, "N6": -1.32, "H1": 0.5, "H2": 0.59, "H3": 0.59, "H4": 0.5, "H5": 0.5, "H6": 0.59, "H7": 0.5, "H8": 0.59, "S1": -0.09, "S2": -0.06, "S3": 0.03, "S4": -0.03, "S5": -0.09, "S6": -0.04}, "mean_basin_volumes_Å3": {"Rb": 27.3, "C": 7.2, "O": 19.6, "N": 13.7, "H": 2.5, "S": 29.9}}, "ground_state": {"method": "r²SCAN+rVV10", "program": "our DFT code", "energy_above_hull_meV_per_atom": 77, "magnetic_order": "none"}, "run_times": {"this_property": ["Our DFT code, r²SCAN+rVV10 single point with Bader charges (60 atoms, 54 k-points): 43 s on 16 vCPUs (AMD EPYC)."]}}